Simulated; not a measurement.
{"formula": "LuP5O14", "space_group": "C2/c", "property": "orbital make-up of the electronic states", "method": {"name": "r²SCAN, with Löwdin's projections of the states", "program": "our DFT code", "known_error": "In our tests on 61 crystals, our DFT code and VASP agreed within 0.05 eV on a centre and 1 point on a share nine times in ten, but another choice of orbitals often changes a share by 10 to 60% of itself, and typically moves a centre by 0.1 eV, or by 0.3 for an early metal's d and 0.7 for a metal's p."}, "notes": ["Our DFT code projects the states on free atoms' orbitals, made orthogonal by Löwdin's method, and our own script averages over energy, so counts and shares are approximate.", "A shell's centre is the mean energy of the middle 80% of its filled states, over all its element's atoms, and its marks are the means around their 10% and 90% points. Its count includes its share of the bonds, so a formally empty shell has one too.", "Energies are from the valence-band top, and states are counted down to −12 eV. A shell may have gaps between its marks, so its centre is a mean and needn't be a level. Weight in a distant band can pull a mark far out, and the centre too.", "The shares of the highest filled and the lowest empty state are means over any states that are degenerate with them. Those within 0.3 eV can differ, since a flatter band nearby can outweigh that state.", "The d shell of Lu is wide enough to take in part of the neighbours' states, so its weight in the filled states can be too high.", "r²SCAN puts Lu's filled 4f levels too high, so their centre is too shallow.", "These states are calculated without spin–orbit coupling, which would split Lu 4f.", "The remaining notes are on the crystal's structure and ground state.", "The gap in r²SCAN is typically 20 to 30% too narrow, by our tests."], "caution": "Some of these results are doubtful; see the notes after them.", "values": {"filled_shells": {"Lu 5d": {"electrons_per_atom": 1.1, "centre_eV": -3.72, "lower_mark_eV": -5.8, "upper_mark_eV": -1.3}, "Lu 4f": {"electrons_per_atom": 14.0, "centre_eV": -1.25, "lower_mark_eV": -1.7, "upper_mark_eV": -0.9}, "P 3p": {"electrons_per_atom": 1.1, "centre_eV": -5.94, "lower_mark_eV": -10.2, "upper_mark_eV": -1.7}, "O 2p": {"electrons_per_atom": 4.9, "centre_eV": -3.1, "lower_mark_eV": -7.5, "upper_mark_eV": -0.6}}, "shares_within_0.3_eV_of_the_valence_band_top_percent": {"O 2p": 95, "Lu 4f": 2, "P 3p": 1, "the rest": 2}, "shares_within_0.3_eV_of_the_conduction_band_bottom_percent": {"O 2p": 7, "P 3p": 3, "Lu 5d": 1, "the rest": 90}, "shares_of_the_highest_filled_state_percent": {"O 2p": 97, "P 3p": 1, "the rest": 2}, "shares_of_the_lowest_empty_state_percent": {"O 2p": 6, "P 3p": 2, "the rest": 92}}, "structure": {"cell": {"a": 12.843, "b": 12.714, "c": 12.36, "beta": 91.34}, "sites": [["Lu", "4e", 0, 0.0188, 0.25], ["Lu", "4e", 0, 0.4684, 0.25], ["P", "8f", 0.0242, 0.3506, 0.5343], ["P", "8f", 0.1446, 0.0345, 0.9991], ["P", "8f", 0.1496, 0.1684, 0.603], ["P", "8f", 0.1745, 0.2474, 0.2609], ["P", "8f", 0.1831, 0.3645, 0.8903], ["O", "8f", 0.0246, 0.401, 0.4274], ["O", "8f", 0.06, 0.4049, 0.6347], ["O", "8f", 0.0766, 0.0657, 0.0888], ["O", "8f", 0.0863, 0.2412, 0.5228], ["O", "8f", 0.0905, 0.1281, 0.6938], ["O", "8f", 0.0916, 0.3026, 0.943], ["O", "8f", 0.1098, 0.0397, 0.8854], ["O", "8f", 0.1133, 0.1531, 0.2862], ["O", "8f", 0.1245, 0.348, 0.2314], ["O", "8f", 0.1535, 0.4539, 0.8216], ["O", "8f", 0.1928, 0.0824, 0.5251], ["O", "8f", 0.244, 0.2742, 0.8346], ["O", "8f", 0.2466, 0.2366, 0.6355], ["O", "8f", 0.2499, 0.3967, 0.9932]], "relaxed_in": "r²SCAN", "starting_structure": "a measured one from the Crystallography Open Database"}, "ground_state": {"method": "r²SCAN", "program": "our DFT code", "energy_above_hull_meV_per_atom": 0, "magnetic_order": "none"}, "notes_on_the_results": {"notes": ["What a shell has below the lowest energy that is counted, as in the 2s bands of N, O and F, is left out, so its count can be short. That limit may run through a band here, so the marks and centres of P 3p may depend on it.", "The rest of the states lies in shells that aren't named, such as most elements' outer s, or in no orbital, as between the atoms. At the conduction-band bottom it is so large that the named shells are a poor description. Most metals' empty p shells aren't projected on, so their neighbours' counts and shares take in part of that weight.", "The remaining notes are on the crystal's structure and ground state.", "Learned potentials relaxed some other structures of this formula and put them higher, and DFT didn't calculate them, so one may still be lower."]}, "run_times": {"this_property": ["Our DFT code, r²SCAN single point with density of states (80 atoms, 3×3×3 k-mesh, 180-point k-mesh for the density of states): 5.0 min on 16 vCPUs (AMD EPYC)."]}}